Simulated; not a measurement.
{"formula": "La2Co2Cl", "space_group": "P-6m2", "property": "relaxed structure and formation energy", "method": {"name": "r²SCAN", "program": "dft", "known_error": "On magnetic metals in our tests, it missed measured formation enthalpies by 0.08 eV per atom and volumes by 2% on average. Its competing phases and elements may have used any of our builds. Put on one zero, their energies agreed within 0.13 meV per atom in nine of ten, but about one magnetic run in fifty ended in another state."}, "notes": ["A learned potential took the relaxation's first steps, and DFT finished it. No distortion of lower symmetry was looked for, except any that an order of spins or orbitals brings, so the crystal may be unstable against one.", "The hull is built from a list of measured and predicted phases of these elements, in the same method. Most of those were relaxed by a learned potential and then loosely by DFT, which in a few left the potential's cell as it was.", "In our tests the cohesive energies of 22 transition metals missed by 0.4 eV per atom on average, and a compound carries its elements' errors in proportion.", "The states at the Fermi level are averaged over about 0.1 eV.", "A label such as Co1 counts that element's sites, in the structure's order.", "r²SCAN can give a metal moments that are too large, or that the real one lacks, and can choose the wrong order."], "caution": "Some of these results are doubtful; see the notes after them.", "structure": {"cell": {"a": 4.04, "c": 8.414}, "sites": [["La", "2g", 0, 0, 0.2301], ["Co", "1c", "1/3", "2/3", 0], ["Co", "1e", "2/3", "1/3", 0], ["Cl", "1d", "1/3", "2/3", 0.5]], "relaxed_in": "r²SCAN", "before_relaxation": {"source": "a calculated one, made by putting other elements into a structure from the Materials Project or the Crystallography Open Database and relaxing it with the learned potential PET-OMat", "space_group": "P-6m2", "cell": {"a": 3.986, "c": 8.426}, "sites": [["La", "2g", 0, 0, 0.2226], ["Co", "1c", "1/3", "2/3", 0], ["Co", "1e", "2/3", "1/3", 0], ["Cl", "1d", "1/3", "2/3", 0.5]]}}, "values": {"formation_energy_eV_per_atom": -0.833, "energy_above_hull_meV_per_atom": 0, "cohesive_energy_eV_per_atom": 4.56, "band_gap_eV": 0.0, "states_at_fermi_level_per_eV_per_atom": 0.6, "unenhanced_sommerfeld_coefficient_mJ_per_K2_per_mol_of_atoms": 1.42, "density_g_per_cm3": 6.02, "volume_Å3_per_atom": 23.78, "magnetic_order": "ferromagnetic", "kind_of_order_is_decided_in_this_method": false, "net_moment_μB_per_formula_unit": 2.57, "dimensions_of_bonding": 3, "is_polar": false, "nearest_neighbours_Å": {"Co–Co": 2.33, "La–Co": 3.03, "La–Cl": 3.26}, "neighbours": {"La": "6 Co at 3.03 Å, 3 Cl at 3.26 Å and 7 La (1 at 3.87 and 6 at 4.04 Å)", "Co1": "3 Co at 2.33 Å and 6 La at 3.03 Å", "Co2": "3 Co at 2.33 Å and 6 La at 3.03 Å", "Cl": "6 La at 3.26 Å [ClLa₆ trigonal prism]"}, "lowest_mixture_of_other_formulas": [{"formula": "LaCo", "space_group": "P6_3/mmc", "share_of_atoms": 0.491, "formation_energy_eV_per_atom": -0.07, "structure_is_from": "our own calculations"}, {"formula": "La6CoCl11", "space_group": "C2/m", "share_of_atoms": 0.327, "formation_energy_eV_per_atom": -2.363, "structure_is_by_analogy": true}, {"formula": "LaCo3", "space_group": "R-3m", "share_of_atoms": 0.182, "formation_energy_eV_per_atom": -0.036, "structure_is_from": "Alexandria"}], "energy_above_that_mixture_meV_per_atom": -18}, "notes_on_the_results": {"notes": ["Through its 3 Cl, La shares a face with 1 La, and corners with 12 La (La–Cl–La 77 to 138°). That count leaves out Co.", "The formation energy is relative to double hcp La, ferromagnetic fcc Co (lower in r²SCAN than its usual form) and Cl₂ molecules.", "Another structure of this formula, one built by analogy with a form of La₂Co₂I, in space group P6_3/mmc, lies 2 meV per atom above the crystal, which counts as a tie, and has nearly the same volume.", "The magnetic order is undecided, since the lowest states are too close to rank with confidence."]}, "run_times": {"relaxation_and_ground_state": ["r²SCAN single point, 19 runs: from 5 s (5 atoms, 108 k-points, spin-polarised) to 5.9 min (20 atoms, 180 k-points, spin-polarised, light settings) on 4 vCPUs, summing to 26 min.", "r²SCAN relaxation, 3 runs (spin-polarised): from 23 s (5 atoms, 500 k-points, 6 steps) to 4.0 min (20 atoms, 96 k-points, 7 steps) on 4 vCPUs, summing to 6.8 min.", "r²SCAN relaxation (10 atoms, 200 k-points, spin-polarised, 6 steps): 21 s on 16 vCPUs (AMD EPYC).", "r²SCAN single point with band energies (5 atoms, 864 k-points, bands at 158 k-points, spin-polarised): 54 s on 4 vCPUs (Intel Xeon Platinum 8375C).", "Together these used 2.4 vCPU-hours."]}}